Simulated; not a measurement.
{"formula": "FePd", "space_group": "P4/mmm", "property": "dilute substitutional solute", "of": {"solute": "Cu"}, "method": {"name": "r²SCAN supercell, relaxed in a fixed cell and corrected for its strain", "program": "dft", "known_error": "In pure non-magnetic metals, plain r²SCAN missed 22 measured heats of solution by 0.13 eV on average and up to 0.5, 32 changes of volume by 0.6 Å³ and up to 3.8, with transition metals' the worst, and 18 bindings with a vacancy by 0.07 eV and up to 0.2, and all three heats at saturation were 0.3 to 0.7 eV too high; no compound was checked; no magnet was checked in this functional."}, "notes": ["One atom of Cu took the place of one of Fe or Pd in a ferromagnetic supercell of 64 atoms that repeats every 10.7 Å, and the atoms were relaxed in the fixed cell. Each of two unlike sites was calculated.", "No site between the atoms was calculated. Each relaxation kept its starting symmetry, so a lower form with less would have been missed. Zero-point motion and the entropy of vibrations are left out.", "The remaining notes are on the crystal's structure and ground state.", "r²SCAN puts the magnetic metals Cr, Fe and Co too low in energy beside many of their compounds, so one that has been made can seem unstable, most of all where that element is among its competing phases.", "r²SCAN can give a metal moments that are too large, or that the real one lacks, and can choose the wrong order."], "values": {"replaces": "Fe", "heat_of_solution_from_its_element_eV": 0.04, "chemical_potential_of_the_replaced_atom_for_that_heat_from_its_element_eV": -0.02, "heat_of_solution_at_saturation_eV": 0.22, "change_of_volume_Å3_per_solute_atom": -0.4}, "structure": {"cell": {"a": 2.706, "c": 3.738}, "sites": [["Fe", "1a", 0, 0, 0], ["Pd", "1d", 0.5, 0.5, 0.5]], "relaxed_in": "r²SCAN", "starting_structure": "a calculated one from the Materials Project"}, "ground_state": {"method": "r²SCAN", "program": "dft", "energy_above_hull_meV_per_atom": 7, "magnetic_order": "ferromagnetic"}, "notes_on_the_results": {"notes": ["Its heat of solution on Fe is 0.04 eV, counted from fcc Cu (space group Fm-3m). That is for the growth of the host that favours the solute most, with a chemical potential, counted from the element at 0 K, of −0.02 eV for Fe, in equilibrium with solid FePd₂ from Alexandria. It would be 0.32 eV on Pd, in the growth that favours each. At saturation the heat on Fe is 0.22 eV, with chemical potentials, counted from the elements at 0 K, of −0.18 eV for Cu and −0.02 eV for Fe, in equilibrium with solid FePd₂Cu (structure by analogy). The higher that is, the less dissolves.", "Relaxing moves the nearest atoms: 8 Pd by 0.03 Å inwards on average; 4 Fe by 0.05 Å outwards on average. By the cell's stress and the host's bulk modulus, each atom of Cu would shrink the crystal by 0.4 Å³, or 3% of a mean atom's volume. The Cu has next to no moment. It changes the crystal's net moment by −3.06 μB."]}, "run_times": {"this_property": ["Choice of a supercell: 4 s on 16 vCPUs (AMD EPYC).", "r²SCAN single point, 3 runs (2 atoms, 6,144 k-points, spin-polarised): 15 to 19 s each on 4 vCPUs (AMD EPYC), summing to 51 s.", "r²SCAN single point, 6 runs (64 atoms, spin-polarised): from 40 s (16 k-points) to 3.5 min (192 k-points) on 16 vCPUs, summing to 9.3 min.", "r²SCAN relaxation in a fixed cell, 4 runs (64 atoms, 16 k-points, spin-polarised): from 63 s (4 steps) to 90 s (6 steps) on 16 vCPUs (AMD EPYC), summing to 5.0 min.", "Together these used 3.9 vCPU-hours.", "Its runs, timed or not, include those on the perfect crystal, but not any shared ones behind its elements' energies and its competing phases."]}}